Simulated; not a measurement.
{"formula": "Ba2MgReO6", "space_group": "Fm-3m", "property": "shifts of the vibrations at Γ with pressure", "method": {"name": "harmonic modes at Γ, from force constants by displacements in r²SCAN, in cells with 2% less and more volume, with the shape and atoms relaxed, in the same magnetic order", "program": "The DFT code, with our own scripts for the modes and their slopes", "known_error": "In our only test on a metal, Sb, the slope was nearly twice the measured one, while in 14 insulators without moments, half of 62 measured slopes, all under 10 cm⁻¹ per GPa, were met within 0.4."}, "notes": ["A Grüneisen parameter is −d ln ν/d ln V, and a slope is that times the frequency over the bulk modulus, both at zero pressure and 0 K.", "A line whose frequency is imaginary or zero is given no shift.", "In our tests, two codes' Grüneisen parameters differed by up to 0.15 for lines above 170 cm⁻¹, and mostly by up to 0.4 for those from 90 to 150, and none under 90 was compared. For a line near 90 cm⁻¹ that pressure softens fast, they were −5.9 and −4.4.", "In our tests on 20 non-magnetic metals in r²SCAN, 1.5 times the k-points along each axis changed the highest line's Grüneisen parameter by 3% or less in 18, and by 10 and 14% in the other two.", "A negative frequency is an imaginary one.", "The k-points can move a metal's low modes far: in our tests a denser mesh raised one by half in one metal, and made a large imaginary one real in another.", "The values leave out spin–orbit coupling.", "The remaining notes are on the crystal's structure and ground state.", "Without a U, r²SCAN can turn an insulating oxide or halide with moments into a metal.", "The magnetic orders were compared without spin–orbit coupling, which is strong on Re, and can change which is lowest.", "r²SCAN can give a metal moments that are too large, or that the real one lacks, and can choose the wrong order."], "caution": "Some of these results are doubtful; see the notes after them.", "structure": {"cell": {"a": 8.084}, "sites": [["Ba", "8c", 0.25, 0.25, 0.25], ["Mg", "4a", 0, 0, 0], ["Re", "4b", 0.5, 0.5, 0.5], ["O", "24e", 0.2616, 0, 0]], "relaxed_in": "r²SCAN", "starting_structure": "a measured one from the Crystallography Open Database"}, "values": {"highest_mode_slope_cm-1_per_GPa": 5.7, "highest_mode_gruneisen_parameter": 0.98, "least_gruneisen_parameter_of_modes_from_50_cm-1": 0.67, "modes": [{"frequency_cm-1": -19, "symmetry": "T2g", "allowed_in": "Raman", "gruneisen_parameter": null, "slope_cm-1_per_GPa": null, "kinetic_energy_and_motion": "O 60%, Ba 40%"}, {"frequency_cm-1": 138, "symmetry": "T1u", "allowed_in": "infrared", "gruneisen_parameter": 2.5, "slope_cm-1_per_GPa": 2.6, "kinetic_energy_and_motion": "Ba 52%, Re 32%"}, {"frequency_cm-1": 156, "symmetry": "T2g", "allowed_in": "Raman", "gruneisen_parameter": 24.9, "slope_cm-1_per_GPa": 28.5, "kinetic_energy_and_motion": "Ba 60%, O 40%"}, {"frequency_cm-1": 159, "symmetry": "T1g", "allowed_in": "neither Raman nor infrared", "gruneisen_parameter": 1.7, "slope_cm-1_per_GPa": 2.0, "kinetic_energy_and_motion": "O 100%"}, {"frequency_cm-1": 295, "symmetry": "T2u", "allowed_in": "neither Raman nor infrared", "gruneisen_parameter": 0.92, "slope_cm-1_per_GPa": 2.0, "kinetic_energy_and_motion": "O 100%"}, {"frequency_cm-1": 300, "symmetry": "T1u", "allowed_in": "infrared", "gruneisen_parameter": 3.15, "slope_cm-1_per_GPa": 6.9, "kinetic_energy_and_motion": "Mg 84%, O 16%"}, {"frequency_cm-1": 348, "symmetry": "T1u", "allowed_in": "infrared", "gruneisen_parameter": 0.67, "slope_cm-1_per_GPa": 1.7, "kinetic_energy_and_motion": "O 58%, Re 31%"}, {"frequency_cm-1": 394, "symmetry": "Eg", "allowed_in": "Raman", "gruneisen_parameter": 4.52, "slope_cm-1_per_GPa": 13.1, "kinetic_energy_and_motion": "O 100%; stretches Re–O"}, {"frequency_cm-1": 597, "symmetry": "T1u", "allowed_in": "infrared", "gruneisen_parameter": 1.37, "slope_cm-1_per_GPa": 6.0, "kinetic_energy_and_motion": "O 95%; stretches Re–O"}, {"frequency_cm-1": 788, "symmetry": "A1g", "allowed_in": "Raman", "gruneisen_parameter": 0.98, "slope_cm-1_per_GPa": 5.7, "kinetic_energy_and_motion": "O 100%; stretches Re–O"}], "bulk_modulus_GPa": 136}, "ground_state": {"method": "r²SCAN", "program": "dft", "energy_above_hull_meV_per_atom": 0, "magnetic_order": "ferromagnetic"}, "notes_on_the_results": {"notes": ["In frozen waves, with the same functional and other k-points, the mode nearest to the one at 19i cm⁻¹ lies at 121, so that frequency is doubtful.", "The line at 156 cm⁻¹ would turn imaginary within the range of volume, so its slope holds only close to the relaxed crystal.", "If it's really a metal, free electrons largely hide the infrared lines.", "The lowest frequency is too near zero to tell whether the crystal would distort, since for such a vibration a real one under 60 cm⁻¹ can't be told from an imaginary one.", "In at least one of the cells the forces are far from proportional to the displacements, so these figures are rough.", "Its harmonic spectrum, by frozen waves, has a mode of 384i cm⁻¹ at X, so the crystal may distort at 0 K, and all of this is for the undistorted structure. r²SCAN can invent an imaginary mode in a magnetic metal: in our test it gave a stable ferromagnet (hcp Co) a large one, in two programs.", "The remaining notes are on the crystal's structure and ground state.", "The Re ions lie on a symmetry axis and, by a rough count from the net moment, may have their d level partly filled. Uniform strains that split it led to no clearly lower state, but no run started from a Jahn–Teller distortion that alternates from ion to ion. So r²SCAN could have missed a gap that needs such a distortion, or an order of the orbitals or charges."]}, "run_times": {"this_property": ["r²SCAN relaxation in a fixed cell, 3 runs (10 atoms, 9×9×9 k-mesh, spin-polarised): from 9 s to 12 s (both of those: 3 steps) on 16 vCPUs, summing to 31 s.", "r²SCAN finite-difference Γ-point phonons with their ground state, 3 runs (10 atoms, 9×9×9 k-mesh, spin-polarised): 4.3 to 18 min each on 16 vCPUs, summing to 30 min.", "Together these used 8.0 vCPU-hours."]}}